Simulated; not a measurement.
{"formula": "LiPbF3", "space_group": "R3c", "property": "Bader charges", "method": {"name": "r²SCAN, with Bader's analysis of the density", "program": "our DFT code", "known_error": "In our tests on over 100 crystals, our DFT code's and VASP's mean charges of an element differed by 0.01 e in the median, and by about 0.3 e at most, in perchlorates, where our DFT code's match a calculation with all the electrons."}, "notes": ["A Bader charge is not an oxidation state: in a salt it's usually smaller, and in an alloy it also counts how the atoms share the space.", "Our own script averages the atoms' charges, and gives any maximum of the density on a bond between two like atoms of a non-metal or metalloid to those atoms.", "The values leave out spin–orbit coupling.", "The remaining notes are on the crystal's structure and ground state.", "Without spin–orbit coupling, the gap in r²SCAN of a halide of Tl or Pb is typically about 10% too narrow.", "With spin–orbit coupling a gap in r²SCAN is usually too narrow, so it needn't be nearer the real one than the gap without."], "structure": {"cell": {"a": 5.564, "c": 13.733}, "sites": [["Li", "6a", 0, 0, 0], ["Pb", "6a", 0, 0, 0.2305], ["F", "18b", 0.0104, 0.4652, 0.2617]], "relaxed_in": "r²SCAN", "starting_structure": "a calculated one, made by putting other elements into a structure from the Materials Project or the Crystallography Open Database and relaxing it with the learned potential PET-OMat"}, "values": {"mean_charges_e": {"Li": 0.91, "Pb": 1.6, "F": -0.84}, "mean_basin_volumes_Å3": {"Li": 2.7, "Pb": 19.9, "F": 12.9}}, "ground_state": {"method": "r²SCAN", "program": "our DFT code", "energy_above_hull_meV_per_atom": 10, "magnetic_order": "none"}, "run_times": {"this_property": ["Our DFT code, r²SCAN single point with Bader charges (10 atoms, 7×7×7 k-mesh): 15 s on 4 vCPUs (Intel Xeon)."]}}